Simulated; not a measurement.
{"formula": "AuSb4", "space_group": "P2_1/c", "property": "Mössbauer parameters", "of": {"nucleus": "197Au"}, "method": {"name": "r²SCAN+rVV10", "program": "dft", "known_error": "Those of linear gold(I) were 11 to 38% too small, and those of square-planar gold(III) up to 1.9 mm/s off, most of all where the measured one is near zero."}, "notes": ["Spin–orbit coupling is left out, which can move the gradients at and beside Au and Sb. In our tests it moved some heavy elements' by next to nothing, and Bi's in Bi₂Se₃ by over half.", "Where the asymmetry is near 1, the signs and Vzz's axis say little."], "values": {"sites": {"Au": {"isomer_shift_mm_per_s": null, "quadrupole_splitting_mm_per_s": 1.21, "Vzz_1e21_V_per_m2": 10.2, "asymmetry": 0.84, "Vzz_axis": "at 89° to its shortest bond (to Sb)"}}}, "structure": {"cell": {"a": 6.039, "b": 6.005, "c": 7.967, "beta": 101.01}, "sites": [["Au", "2a", 0, 0, 0], ["Sb", "4e", 0.2056, 0.1874, 0.75], ["Sb", "4e", 0.362, 0.6705, 0.0616]], "relaxed_in": "r²SCAN+rVV10", "starting_structure": "a calculated one from the Alexandria database"}, "ground_state": {"method": "r²SCAN+rVV10", "program": "dft", "energy_above_hull_meV_per_atom": 80, "magnetic_order": "none"}, "notes_on_the_results": {"notes": ["The parameters are for atoms at rest. Velocities are for the γ ray of 77.3 keV. The splitting has the sign of eQVzz, for the ground level's tabulated quadrupole moment Q of +547 mb (Stone, IAEA, INDC(NDS)-0833, 2021).", "At Au the isomer shift comes out as +1.86 mm/s.", "By Löwdin's projections in the DFT code, Au's d orbitals hold 9.61 electrons, and dxy + dx²−y² − (dxz + dyz)/2 − dz² is −0.06, with z along the axis of Vzz. These counts move charge from anions to cations, so they compare only between sites with like neighbours, and to about 0.03 electron. A positive imbalance makes Vzz more positive, but uneven p orbitals, which aren't counted, often outweigh it.", "The isomer shift is against a source in Pt, from the density at the nucleus by a straight line that is fitted to the measured shifts of 12 sites. It misses those by nearly a fifth of their range, so the shift isn't given as a value."]}, "run_times": {"this_property": ["r²SCAN+rVV10 single point with electric field gradients (10 atoms, 1,440 k-points): 73 s on 16 vCPUs (Intel Xeon).", "r²SCAN+rVV10 single point with electric field gradients on a coarser k-mesh as a check (10 atoms, 672 k-points): 3.8 min on 4 vCPUs (Intel Xeon).", "r²SCAN+rVV10 single point (10 atoms, 336 k-points): 21 s on 16 vCPUs (AMD EPYC).", "Together these used 40 vCPU-minutes."]}}